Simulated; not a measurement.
{"material": "TiSi on O-terminated diamond(110)", "family": "contacts to diamond", "design": {"semiconductor": "diamond", "face": "(110)", "contact": "TiSi", "termination": "O"}, "name": "TiSi on O-terminated diamond(110)", "semiconductor": "diamond", "semiconductor_face": "(110)", "contact": "TiSi", "contact_structure": "FeB type", "contact_space_group": "Pnma", "spin": "none, so any magnetic order is left out", "terminating_element": "O", "segregated_element": null, "method": "Periodic cells of alternating semiconductor and contact, each with two interfaces and its own orientation of the contact, which takes the strain. The learned potential PET-MAD chose each cell's endings and arrangement. Our DFT code then relaxed all but the semiconductor's middle in r²SCAN (PAW, 480 eV). A barrier joins r²SCAN's Fermi level to the bulk's HSE06 band edges through the electrostatic potential in that middle, with spin–orbit coupling in the valence edge. It and the interface energy are means of the cell's two interfaces. The interface energy is against the bulk semiconductor and the strained contact, whose strain energy is the learned potential's, at the chemical potentials given, which are in the middle of any range that is left free, and against the pure element for any added atoms. That with no reservoir has each cell at the potentials that favour it least, of those that the two crystals allow. A relaxation has settled once its forces are under 0.12 eV/Å and the next step promises under 0.03 eV, or once they are under 0.35 eV/Å and two steps have gained under 0.03 eV.", "check_against_measurements": {"summary": "This method failed its comparison with measurements on such contacts. Against published hole barriers of 38 contacts on bare or terminated diamond, it was 0.62 eV off (root mean square), and 0.31 eV too high on average. The difference between two contacts or terminations was 0.66 eV off, which ties with the 0.67 eV of predicting none. Compounds and interface energies are unchecked. That comparison came before terminated faces were made to keep their order, and a rerun of most of those cases was no better. The calculated gap is 5.30 eV, against a measured 5.47 (as quoted by Baumann and Nemanich, Journal of Applied Physics 83, 2072, 1998). So these values are this method's, and aren't known to be a real contact's.", "properties": {}}, "notes": ["with one cell, the barrier is that of the arrangement found, and another search could give a different one", "the interface energy includes the added atoms' binding, against their own gas or crystal, so it can be negative", "every interface is clean and at 0 K; the search lets the outer 3 to 4 Å of each crystal mix, which for a reactive metal can take up most or all of the contact, as that may be only 11 Å thick", "the search is short and can miss the lowest arrangement, and the barriers have no image lowering or band bending", "the k-mesh is shifted to leave out the zone's centre, so states at a band's very edge aren't sampled; a negative barrier means that the Fermi level lies in the band, and its size is rough", "VASP supplied the band edges' small steps from the k-mesh to the true extrema, and the spin–orbit shift", "each face has one terminating atom for each of its outer atoms, and the search favoured arrangements that keep that layer on it under the contact"], "electron_barrier_eV": 3.27, "hole_barrier_eV": 2.02, "hse06_band_gap_eV": 5.3, "interface_energy_J_per_m2": -3.01, "interface_energy_with_no_reservoir_J_per_m2": -2.29, "values_are": "means over the cells", "cells_without_a_result": 0, "barrier_standard_error_eV": 0.52, "barrier_standard_error_is": "from the 0.52 eV by which such a contact's cells usually scatter", "chemical_potentials_against_the_elements_eV": {"C": 0.0, "Ti": -0.8, "Si": -0.8}, "cells": [{"contact_face": "(100)", "contact_strains_percent": [0.9, -2.0], "area_angstrom2": 35.9, "formula": "C112O16Si16Ti20", "electron_barrier_eV": 3.27, "hole_barrier_eV": 2.02, "interface_energy_J_per_m2": -3.01, "k_mesh": [6, 6, 1], "largest_force_eV_per_angstrom": 0.283, "relaxation_settled": true, "thickest_mixed_layer_angstrom": 0.0, "contact_atoms": 36, "contact_atoms_over_3.6_angstrom_from_the_semiconductors": 28, "structure_from_the_learned_potential": {"lattice_angstrom": [[5.035, 3.561, 0.0], [-5.035, 3.561, 0.0], [3.774, 0.004, 35.196]], "species": ["Si", "Si", "Si", "Si", "Ti", "Ti", "Ti", "Ti", "O", "O", "O", "O", "O", "O", "O", "O", "C", "C", "C", "C", "C", "C", "C", "C", "C", "C", "C", "C", "C", "C", "C", "C", "C", "C", "C", "C", "C", "C", "C", "C", "C", "C", "C", "C", "C", "C", "C", "C", "C", "C", "C", "C", "C", "C", "C", "C", "C", "C", "C", "C", "C", "C", "C", "C", "C", "C", "C", "C", "C", "C", "C", "C", "C", "C", "C", "C", "C", "C", "C", "C", "C", "C", "C", "C", "C", "C", "C", "C", "C", "C", "C", "C", "C", "C", "C", "C", "C", "C", "C", "C", "C", "C", "C", "C", "C", "C", "C", "C", "C", "C", "C", "C", "C", "C", "C", "C", "C", "C", "C", "C", "C", "C", "C", "C", "C", "C", "C", "C", "O", "O", "O", "O", "O", "O", "O", "O", "Ti", "Ti", "Ti", "Ti", "Si", "Si", "Si", "Si", "Ti", "Ti", "Ti", "Ti", "Si", "Si", "Si", "Si", "Ti", "Ti", "Ti", "Ti", "Si", "Si", "Si", "Si", "Ti", "Ti", "Ti", "Ti"], "cartesian_positions_angstrom": [[-0.941, 4.266, -11.568], [-0.941, 0.704, -11.568], [2.487, 2.521, -11.186], [-2.548, 2.521, -11.186], [0.009, 5.941, -9.609], [0.01, 2.38, -9.612], [-2.513, 4.3, -9.382], [2.522, 4.3, -9.383], [1.232, 5.129, -8.341], [1.23, 1.57, -8.343], [-1.221, 1.572, -8.342], [-1.224, 5.134, -8.339], [0.012, 3.372, -8.023], [0.009, 6.935, -8.021], [-2.506, 3.383, -7.907], [2.524, 3.384, -7.907], [1.253, 5.395, -6.923], [1.254, 1.835, -6.925], [-1.247, 1.835, -6.926], [-1.247, 5.397, -6.922], [0.004, 2.689, -6.863], [0.004, 6.251, -6.862], [-2.514, 2.663, -6.818], [2.521, 2.665, -6.818], [-3.778, 4.435, -5.694], [3.783, 4.435, -5.692], [1.255, 4.433, -5.692], [-1.252, 4.434, -5.69], [0.002, 3.569, -5.649], [0.003, 0.012, -5.651], [2.52, 3.569, -5.626], [-2.516, 3.567, -5.626], [1.258, 1.785, -4.416], [1.261, 5.346, -4.416], [-1.256, 1.785, -4.414], [-1.256, 5.349, -4.414], [0.003, 6.234, -4.403], [0.001, 2.672, -4.402], [2.517, 2.674, -4.394], [-2.515, 2.675, -4.393], [-2.518, 3.561, -3.147], [1.259, 4.451, -3.147], [0.0, 0.0, -3.147], [-1.259, 4.451, -3.147], [0.0, 3.561, -3.147], [-1.259, 0.89, -3.147], [2.518, 3.561, -3.147], [1.259, 0.89, -3.147], [-1.259, 5.341, -1.888], [-2.518, 2.67, -1.888], [1.259, 1.78, -1.888], [0.0, 6.231, -1.888], [1.259, 5.341, -1.888], [0.0, 2.67, -1.888], [-1.259, 1.78, -1.888], [2.518, 2.67, -1.888], [0.0, 0.0, -0.629], [-1.259, 4.451, -0.629], [2.518, 3.561, -0.629], [1.259, 0.89, -0.629], [-2.518, 3.561, -0.629], [1.259, 4.451, -0.629], [0.0, 3.561, -0.629], [-1.259, 0.89, -0.629], [1.259, 1.78, 0.629], [0.0, 6.231, 0.629], [-1.259, 1.78, 0.629], [2.518, 2.67, 0.629], [-1.259, 5.341, 0.629], [-2.518, 2.67, 0.629], [1.259, 5.341, 0.629], [0.0, 2.67, 0.629], [2.518, 3.561, 1.888], [1.259, 0.89, 1.888], [0.0, 3.561, 1.888], [-1.259, 0.89, 1.888], [0.0, 0.0, 1.888], [-1.259, 4.451, 1.888], [-2.518, 3.561, 1.888], [1.259, 4.451, 1.888], [-1.259, 1.78, 3.147], [2.518, 2.67, 3.147], [1.259, 5.341, 3.147], [0.0, 2.67, 3.147], [1.259, 1.78, 3.147], [0.0, 6.231, 3.147], [-1.259, 5.341, 3.147], [-2.518, 2.67, 3.147], [-1.256, 4.45, 4.402], [1.262, 4.453, 4.406], [3.779, 4.452, 4.403], [-3.78, 4.45, 4.406], [2.52, 3.565, 4.407], [0.006, 3.564, 4.402], [-2.519, 3.564, 4.407], [-0.001, 0.001, 4.404], [-1.257, 5.348, 5.648], [-1.257, 1.78, 5.656], [1.261, 5.347, 5.659], [2.514, 2.671, 5.667], [0.001, 2.673, 5.665], [1.258, 1.781, 5.662], [0.004, 6.236, 5.668], [-2.514, 2.673, 5.671], [3.774, 4.455, 6.906], [-1.254, 4.461, 6.895], [1.256, 4.461, 6.916], [1.268, 0.892, 6.914], [2.512, 3.571, 6.926], [5.039, 3.574, 6.926], [-2.51, 3.567, 6.933], [0.003, 3.565, 6.93], [-1.254, 5.348, 8.134], [-1.259, 1.793, 8.137], [1.266, 1.789, 8.16], [1.259, 5.358, 8.163], [-2.523, 2.657, 8.206], [0.005, 6.221, 8.202], [2.52, 2.654, 8.2], [0.011, 2.652, 8.208], [3.781, 4.449, 9.33], [-1.252, 4.45, 9.331], [1.264, 4.483, 9.379], [1.264, 0.916, 9.377], [2.51, 3.62, 9.431], [-2.523, 3.62, 9.435], [0.017, 3.62, 9.438], [0.014, 0.061, 9.434], [-1.255, 1.613, 10.417], [-1.258, 5.176, 10.417], [1.261, 5.171, 10.537], [1.263, 1.602, 10.536], [2.493, 3.355, 10.852], [0.04, 3.354, 10.854], [0.04, 6.921, 10.852], [-2.542, 3.358, 10.855], [-1.256, 2.522, 11.89], [-1.256, 6.083, 11.889], [1.265, 4.17, 12.121], [-3.77, 4.17, 12.124], [3.745, 4.305, 13.69], [-1.29, 4.305, 13.689], [0.314, 2.491, 14.067], [0.314, 6.051, 14.067], [-2.384, 2.522, 15.091], [2.652, 2.522, 15.091], [0.134, 0.728, 16.01], [0.134, 4.288, 16.01], [2.736, 4.296, 16.902], [-2.299, 4.296, 16.902], [1.275, 2.514, 17.491], [1.275, 6.074, 17.491], [-1.145, 2.513, 18.349], [-1.145, 6.074, 18.349], [-3.665, 4.293, 19.345], [1.371, 4.293, 19.345], [3.79, 4.294, 20.204], [-1.246, 4.294, 20.204], [0.218, 2.516, 20.791], [0.218, 6.076, 20.791], [-2.386, 2.508, 21.685], [2.65, 2.508, 21.686], [0.139, 0.742, 22.599], [0.139, 4.302, 22.599]]}, "structure_relaxed_in_r2scan": {"lattice_angstrom": [[5.035, 3.561, 0.0], [-5.035, 3.561, 0.0], [3.772, -0.002, 34.992]], "species": ["Si", "Si", "Si", "Si", "Ti", "Ti", "Ti", "Ti", "O", "O", "O", "O", "O", "O", "O", "O", "C", "C", "C", "C", "C", "C", "C", "C", "C", "C", "C", "C", "C", "C", "C", "C", "C", "C", "C", "C", "C", "C", "C", "C", "C", "C", "C", "C", "C", "C", "C", "C", "C", "C", "C", "C", "C", "C", "C", "C", "C", "C", "C", "C", "C", "C", "C", "C", "C", "C", "C", "C", "C", "C", "C", "C", "C", "C", "C", "C", "C", "C", "C", "C", "C", "C", "C", "C", "C", "C", "C", "C", "C", "C", "C", "C", "C", "C", "C", "C", "C", "C", "C", "C", "C", "C", "C", "C", "C", "C", "C", "C", "C", "C", "C", "C", "C", "C", "C", "C", "C", "C", "C", "C", "C", "C", "C", "C", "C", "C", "C", "C", "O", "O", "O", "O", "O", "O", "O", "O", "Ti", "Ti", "Ti", "Ti", "Si", "Si", "Si", "Si", "Ti", "Ti", "Ti", "Ti", "Si", "Si", "Si", "Si", "Ti", "Ti", "Ti", "Ti", "Si", "Si", "Si", "Si", "Ti", "Ti", "Ti", "Ti"], "cartesian_positions_angstrom": [[-0.955, 4.295, -11.535], [-0.955, 0.735, -11.535], [2.507, 2.55, -11.166], [-2.528, 2.549, -11.167], [-0.005, 5.948, -9.625], [-0.005, 2.387, -9.623], [-2.501, 4.332, -9.372], [2.534, 4.332, -9.372], [1.214, 5.15, -8.351], [1.215, 1.587, -8.35], [-1.213, 1.586, -8.328], [-1.212, 5.147, -8.33], [-0.003, 3.398, -7.996], [-0.002, 6.959, -7.998], [-2.524, 3.401, -7.903], [2.515, 3.401, -7.902], [1.247, 5.389, -6.931], [1.248, 1.828, -6.929], [-1.248, 1.836, -6.924], [-1.248, 5.395, -6.926], [0.003, 2.695, -6.861], [0.002, 6.256, -6.864], [-2.521, 2.668, -6.826], [2.516, 2.668, -6.825], [-3.78, 4.434, -5.69], [3.778, 4.431, -5.696], [1.256, 4.434, -5.692], [-1.26, 4.435, -5.694], [-0.002, 3.573, -5.645], [0.0, 0.009, -5.645], [2.515, 3.562, -5.623], [-2.52, 3.561, -5.623], [1.257, 1.79, -4.415], [1.258, 5.349, -4.415], [-1.258, 1.783, -4.419], [-1.256, 5.346, -4.417], [0.0, 6.236, -4.401], [-0.003, 2.676, -4.402], [2.52, 2.674, -4.39], [-2.516, 2.674, -4.39], [-2.518, 3.561, -3.147], [1.259, 4.451, -3.147], [0.0, 0.0, -3.147], [-1.259, 4.451, -3.147], [0.0, 3.561, -3.147], [-1.259, 0.89, -3.147], [2.518, 3.561, -3.147], [1.259, 0.89, -3.147], [-1.259, 5.341, -1.888], [-2.518, 2.67, -1.888], [1.259, 1.78, -1.888], [0.0, 6.231, -1.888], [1.259, 5.341, -1.888], [0.0, 2.67, -1.888], [-1.259, 1.78, -1.888], [2.518, 2.67, -1.888], [0.0, 0.0, -0.629], [-1.259, 4.451, -0.629], [2.518, 3.561, -0.629], [1.259, 0.89, -0.629], [-2.518, 3.561, -0.629], [1.259, 4.451, -0.629], [0.0, 3.561, -0.629], [-1.259, 0.89, -0.629], [1.259, 1.78, 0.629], [0.0, 6.231, 0.629], [-1.259, 1.78, 0.629], [2.518, 2.67, 0.629], [-1.259, 5.341, 0.629], [-2.518, 2.67, 0.629], [1.259, 5.341, 0.629], [0.0, 2.67, 0.629], [2.518, 3.561, 1.888], [1.259, 0.89, 1.888], [0.0, 3.561, 1.888], [-1.259, 0.89, 1.888], [0.0, 0.0, 1.888], [-1.259, 4.451, 1.888], [-2.518, 3.561, 1.888], [1.259, 4.451, 1.888], [-1.259, 1.78, 3.147], [2.518, 2.67, 3.147], [1.259, 5.341, 3.147], [0.0, 2.67, 3.147], [1.259, 1.78, 3.147], [0.0, 6.231, 3.147], [-1.259, 5.341, 3.147], [-2.518, 2.67, 3.147], [-1.258, 4.449, 4.401], [1.265, 4.45, 4.403], [3.779, 4.454, 4.404], [-3.78, 4.455, 4.407], [2.523, 3.559, 4.41], [0.004, 3.564, 4.406], [-2.522, 3.565, 4.406], [0.001, 0.0, 4.408], [-1.253, 5.339, 5.652], [-1.26, 1.78, 5.659], [1.262, 5.339, 5.659], [2.525, 2.67, 5.675], [-0.001, 2.671, 5.667], [1.262, 1.787, 5.66], [0.005, 6.23, 5.67], [-2.517, 2.672, 5.668], [3.779, 4.454, 6.908], [-1.26, 4.458, 6.904], [1.254, 4.451, 6.915], [1.266, 0.895, 6.913], [2.516, 3.571, 6.937], [5.042, 3.57, 6.932], [-2.514, 3.564, 6.936], [-0.005, 3.564, 6.934], [-1.262, 5.343, 8.141], [-1.262, 1.785, 8.139], [1.261, 1.793, 8.155], [1.254, 5.351, 8.155], [-2.526, 2.652, 8.212], [-0.001, 6.217, 8.206], [2.516, 2.656, 8.211], [0.002, 2.652, 8.21], [3.776, 4.448, 9.34], [-1.263, 4.447, 9.342], [1.258, 4.477, 9.375], [1.259, 0.918, 9.374], [2.506, 3.614, 9.448], [-2.532, 3.611, 9.447], [0.009, 3.616, 9.439], [0.011, 0.054, 9.44], [-1.265, 1.623, 10.415], [-1.264, 5.183, 10.416], [1.256, 5.177, 10.512], [1.257, 1.617, 10.512], [2.473, 3.37, 10.867], [0.045, 3.368, 10.845], [0.046, 6.927, 10.845], [-2.563, 3.368, 10.867], [-1.244, 2.551, 11.887], [-1.244, 6.111, 11.888], [1.253, 4.167, 12.14], [-3.782, 4.167, 12.139], [3.762, 4.329, 13.683], [-1.274, 4.328, 13.683], [0.301, 2.514, 14.052], [0.301, 6.075, 14.052], [-2.383, 2.543, 15.019], [2.653, 2.543, 15.019], [0.118, 0.756, 16.003], [0.118, 4.317, 16.003], [2.723, 4.317, 16.84], [-2.312, 4.317, 16.84], [1.287, 2.537, 17.425], [1.287, 6.098, 17.425], [-1.131, 2.537, 18.238], [-1.131, 6.098, 18.238], [-3.648, 4.318, 19.273], [1.387, 4.318, 19.273], [3.805, 4.317, 20.085], [-1.23, 4.317, 20.085], [0.206, 2.536, 20.671], [0.206, 6.097, 20.671], [-2.399, 2.536, 21.508], [2.636, 2.536, 21.508], [0.133, 0.762, 22.492], [0.133, 4.323, 22.492]]}}], "notes_on_the_results": {"notes": ["the search could add or remove atoms at the chemical potentials given, as if from a reservoir, and the interface energy includes what that gained; had the two crystals been their only source, with pure elements left over, the same cells would give −2.29 J/m², or less if those elements reacted in turn"]}, "run_times": ["structure search with the learned potential PET-MAD, 3 runs (164 to 222 atoms): 1,293 to 1,815 s each on 16 vCPUs (AMD EPYC).", "r²SCAN relaxation in our DFT code (164 atoms): 218 s on 16 vCPUs (AMD EPYC).", "r²SCAN single point in our DFT code (164 atoms): 397 s on 16 vCPUs (AMD EPYC)."]}